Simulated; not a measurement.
{"title": "Sn dissolved in Mo₂C", "series": ["Guests in Mo₂C, between the sites", "Guests in Mo₂C, on the C site", "Guests in Mo₂C, on the Mo site", "Sn in conducting carbides, between the sites", "Sn in conducting carbides, on a metal's site", "Sn in conducting carbides, on a non-metal's site"], "method": "Plane-wave PAW DFT in our DFT code, in a neutral periodic cell of the ideal crystal, of fixed size, at 0 K, with no zero-point energy or spin–orbit coupling. The learned potentials PET-MAD-S 1.6 and PET-OMat-S 1.0 proposed starting structures, and give none of the values. r²SCAN relaxed them with quicker settings: a 2×2×2 k-mesh, a smearing of 0.2 eV, coarser grids, larger cores for a host's late metals, and plane waves that fade out around 390 eV. r²SCAN's energies are single points at those structures, on a 6×6×5 mesh (interpolated from a coarser one) with that cutoff at 450 eV and a search for lower electronic and magnetic states, and are extrapolated from a smearing of 0.1 eV to none. PBEsol, RPBE and optB86b-vdW gave single points on the coarse mesh, with spin only where r²SCAN has moments and with those structures stretched to each one's own lattice, and take r²SCAN's correction for the mesh.", "definitions": "A solution energy is that of putting one guest atom in the crystal, and is positive where that costs energy. The guest comes from white (β) Sn. A removed host atom goes to a reservoir at either of two limits. Each is where the host meets that pure element (body-centred cubic Mo; diamond) or, if that comes first, where the other element's vacancies cost nothing. Each method has its own limits, which are named as in r²SCAN. These are outer bounds, which ignore antisites, the host's other compounds and any that the guest would form. A relaxation volume is by how much the defect would swell the crystal at a fixed shape (which the bulk modulus also assumes), from the cell's pressure. The strain energy is roughly what that swelling would take off the solution energy, and hasn't been taken off. A route's highest saddle includes the making of any vacancy, and so is its activation energy in equilibrium, along its easiest direction. Routes and sites that aren't listed aren't compared, and may be lower.", "known_errors": "These solution energies haven't been checked against measurements. Interstitials' barriers in compounds haven't been checked against measurements. In compounds, activation energies were on average 51% off the measured ones, and 9 of 10 were too high. That misses our mark for the values. In tests, a final mesh 1.6 times as dense moved 9 solution energies by 0.03 eV on average (0.9% of their size, and 0.06 eV at most). Cells of twice the size moved 15 solution energies by 0.05 eV on average (1.4% of their size, and 0.19 eV at most). VASP in our DFT code's place moved 9 solution energies by 0.01 eV on average (0.3% of their size, and 0.03 eV at most).", "doubts": ["Some of these results are doubtful; see the notes after them."], "host": {"name": "Mo₂C", "structure": "anti-α-PbO₂ type", "space_group": "Pbcn (60)", "r²SCAN lattice constants, Å": [4.725, 6.052, 5.209], "r²SCAN bulk modulus, GPa": 308, "supercell": "144 sites, at least 12.05 Å from their images", "formation energy, eV per atom": {"r²SCAN": -0.17, "PBEsol": -0.2, "RPBE": -0.18, "optB86b-vdW": -0.19}, "r²SCAN mean Bader charges, e": {"Mo": 0.8, "C": -1.61}, "r²SCAN chemical potentials, in eV from the pure elements'": {"Mo-rich": {"Mo": 0.0, "C": -0.51}, "C-rich": {"Mo": -0.25, "C": 0.0}}}, "sites": {"on the Mo site": {"solution energy, eV": {"against pure Mo": {"r²SCAN": 3.04, "PBEsol": 3.1, "RPBE": 3.12, "optB86b-vdW": 3.12}, "Mo-rich": {"r²SCAN": 3.04, "PBEsol": 3.1, "RPBE": 3.12, "optB86b-vdW": 3.12}, "C-rich": {"r²SCAN": 2.78, "PBEsol": 2.79, "RPBE": 2.84, "optB86b-vdW": 2.84}}, "agreement": "r²SCAN, PBEsol, RPBE and optB86b-vdW put its value against pure Mo from 3.04 to 3.12 eV, a spread of 3% of r²SCAN's value.", "in r²SCAN": {"guest's nearest atoms' distances, Å": {"C": [2.28, 2.29, 2.29], "Mo": [2.8, 2.87, 2.91]}, "guest's Bader charge, e": 0.73, "guest's Bader volume, Å³": 15.6, "guest's moment, μB": 0.0, "relaxation volume, Å³": 4.7, "those distances in the perfect crystal, Å": {"C": [2.1, 2.1, 2.13]}, "guest's distance from the site, Å": 0.13, "largest move of a host atom, Å": 0.21, "strain energy of the fixed cell, eV": 0.01, "atoms around the guest (x y z from it, Å)": "C -1.40 -0.01 1.80; C 1.16 -1.71 -0.98; C -1.41 1.56 -0.91; Mo 2.22 1.49 0.84; Mo 2.22 -0.05 -1.81; Mo 2.28 -1.62 0.80; Mo -0.15 1.45 2.62; Mo -0.16 1.49 -2.62; Mo -2.47 -1.54 0.85; Mo -0.20 3.05 0.00; Mo -0.13 -3.07 -0.03; Mo -2.55 1.50 0.86; Mo -0.19 -1.59 2.63; Mo -2.54 0.02 -1.76; Mo -0.13 -1.60 -2.64"}}, "on the C site": {"solution energy, eV": {"against pure C": {"r²SCAN": 7.38, "PBEsol": 7.52, "RPBE": 7.41, "optB86b-vdW": 7.33}, "Mo-rich": {"r²SCAN": 6.87, "PBEsol": 6.91, "RPBE": 6.86, "optB86b-vdW": 6.77}, "C-rich": {"r²SCAN": 7.38, "PBEsol": 7.52, "RPBE": 7.41, "optB86b-vdW": 7.33}}, "agreement": "r²SCAN, PBEsol, RPBE and optB86b-vdW put its value against pure C from 7.33 to 7.52 eV, a spread of 3% of r²SCAN's value.", "in r²SCAN": {"guest's nearest atoms' distances, Å": {"Mo": [2.48, 2.49, 2.61, 2.66, 2.69, 3.05, 3.08, 3.13], "C": [2.75, 2.93, 3.17]}, "guest's Bader charge, e": -0.1, "guest's Bader volume, Å³": 17.5, "guest's moment, μB": 0.0, "relaxation volume, Å³": 17.8, "those distances in the perfect crystal, Å": {"Mo": [2.1, 2.1, 2.1, 2.1, 2.13, 2.13]}, "guest's distance from the site, Å": 1.06, "largest move of a host atom, Å": 1.39, "strain energy of the fixed cell, eV": 0.17, "atoms around the guest (x y z from it, Å)": "Mo 1.07 1.52 -1.64; Mo 0.35 -0.75 2.35; Mo 0.27 -2.49 -0.73; Mo -2.17 0.82 1.31; Mo -2.11 -0.62 -1.56; C -0.82 0.88 -2.47; C 1.62 2.43 0.27; Mo 2.69 0.86 1.15; Mo -1.94 -2.12 1.12; Mo 0.38 2.37 2.01; C -0.84 0.88 2.93; Mo 2.77 -0.68 -1.51; Mo 0.34 -0.69 -3.24; Mo -1.93 2.34 -1.43"}}, "added, as an interstitial": {"solution energy, eV": {"r²SCAN": 7.47, "PBEsol": 7.54, "RPBE": 7.55, "optB86b-vdW": 7.36}, "agreement": "r²SCAN, PBEsol, RPBE and optB86b-vdW put it from 7.36 to 7.55 eV, a spread of 3% of r²SCAN's value.", "in r²SCAN": {"form": "The guest lies off the sites, 0.92 Å from the nearest. Empty or shared sites: Mo (0.9 Å from the guest), C (1.3 Å from the guest), Mo (3.7 Å from the guest). An atom of Mo (2.5 Å from the guest) lies off the sites, 2.28 Å from an atom of C. An atom of C (3.3 Å from the guest) lies off the sites, 2.07 Å from an atom of Mo. An atom of Mo (4.3 Å from the guest) lies off the sites, 2.22 Å from an atom of C.", "guest's nearest atoms' distances, Å": {"Mo": [2.5, 2.53, 2.66, 2.69, 2.75, 2.94, 3.06, 3.16], "C": [2.65, 2.73, 3.24]}, "guest's Bader charge, e": 0.05, "guest's Bader volume, Å³": 17.1, "guest's moment, μB": 0.0, "relaxation volume, Å³": 20.8, "atoms around the guest (x y z from it, Å)": "Mo -1.27 -1.30 1.71; Mo -0.16 0.93 -2.34; C 0.90 -0.73 2.38; Mo -0.12 2.59 0.61; Mo 2.22 -0.71 -1.35; C -1.46 -2.29 -0.34; Mo 2.16 0.79 1.51; Mo -2.58 -0.74 -1.22; Mo -0.23 -2.22 -2.09; Mo -2.65 0.97 1.43; C 0.96 -0.72 -3.01; C 3.17 0.82 -0.32; Mo 2.05 -2.19 1.39; Mo -0.22 0.84 3.20; Mo 2.08 2.34 -1.24", "strain energy of the fixed cell, eV": 0.23}}}, "compared": {"Mo-rich": {"lowest of these sites": {"r²SCAN": "Mo site", "PBEsol": "Mo site", "RPBE": "Mo site", "optB86b-vdW": "Mo site"}, "each route's highest saddle over the guest on its lowest site, eV": {"as an interstitial": {"r²SCAN": 5.31, "PBEsol": 5.16, "RPBE": 5.12, "optB86b-vdW": 4.95}, "by Mo vacancies": {"r²SCAN": 4.86, "PBEsol": 5.42, "RPBE": 4.8, "optB86b-vdW": 5.14}}, "lowest of these routes": {"r²SCAN": "by Mo vacancies", "PBEsol": "as an interstitial", "RPBE": "by Mo vacancies", "optB86b-vdW": "as an interstitial"}}, "C-rich": {"lowest of these sites": {"r²SCAN": "Mo site", "PBEsol": "Mo site", "RPBE": "Mo site", "optB86b-vdW": "Mo site"}, "each route's highest saddle over the guest on its lowest site, eV": {"as an interstitial": {"r²SCAN": 5.56, "PBEsol": 5.46, "RPBE": 5.39, "optB86b-vdW": 5.23}, "by Mo vacancies": {"r²SCAN": 4.61, "PBEsol": 5.12, "RPBE": 4.52, "optB86b-vdW": 4.86}}, "lowest of these routes": {"r²SCAN": "by Mo vacancies", "PBEsol": "by Mo vacancies", "RPBE": "by Mo vacancies", "optB86b-vdW": "by Mo vacancies"}}}, "notes_on_the_results": {"doubts": ["The route by Mo vacancies has doubts, which its own record lists."]}, "run_times": ["r²SCAN relaxation of the perfect supercell, in our DFT code (144 atoms): 133 s on 16 vCPUs (AMD EPYC).", "r²SCAN single points at the full cutoff, on the fine mesh with a search for lower electronic states, and on the coarse mesh, in our DFT code (144 atoms): 696 s on 32 vCPUs (AMD EPYC).", "single points in PBEsol, RPBE, optB86b-vdW, in our DFT code (144 atoms): 395 s on 8 vCPUs (AMD EPYC).", "relaxations of a reference crystal or molecule in each functional, in our DFT code, 8 runs (1 to 12 atoms): 5 to 66 s each on 8 vCPUs (AMD EPYC, Intel Xeon).", "a search for single sites' forms with the learned potential PET-OMat-S 1.0, which only proposes structures, 2 runs (144 atoms): 55 to 100 s each on 4 vCPUs (AMD EPYC).", "r²SCAN relaxations of one site, in our DFT code, 2 runs (144 atoms): 175 to 511 s each on 8 vCPUs (Intel Xeon 6975P-C).", "r²SCAN single points at the full cutoff, on the fine mesh with a search for lower electronic states, and on the coarse mesh, in our DFT code, 8 runs (144 to 145 atoms): 41 to 55 s each on one H100.", "single points in PBEsol, RPBE, optB86b-vdW, in our DFT code, 3 runs (144 to 145 atoms): 12 to 42 s each on one H100.", "a search for forms and paths with the learned potential PET-OMat-S 1.0, which only proposes structures (145 atoms): 1,856 s on 8 vCPUs (AMD EPYC).", "a stretch of the search for the lowest path, which is many r²SCAN relaxations and elastic bands, in our DFT code (145 atoms): 1,044 s on one H100."]}